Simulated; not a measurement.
{"formula": "SiS2", "space_group": "P2_1/c", "property": "point defect", "of": {"defect": "As on Si's site"}, "method": {"name": "HSE06 supercell at one k-point, with the atoms held where r²SCAN+rVV10 left them after a search in PBEsol, and corrected for its size", "program": "VASP 6.6.1, with our DFT code for the band gap and the permittivities, and pydefect 0.10.1 for the correction", "known_error": "Twenty donors' levels were 0.13 eV from measured ones on average, but the eight deeper than 0.1 eV were 0.3 off and the worst 1.2."}, "notes": ["Charges from +1 to −1 were calculated, in a supercell of 48 atoms whose images lie 10.8 Å apart. There, at one mean-value k-point, away from Γ, VASP relaxed nine defect structures with PBEsol, and then, with r²SCAN+rVV10, the best at each charge that the defect held. A relaxation stops, often at its first step in the second functional, once it is predicted to gain under 4 meV more in the first or 8 meV in the second, and that gain is counted. One that runs out of steps may have up to 50 meV left. The size correction (after Kumagai and Oba) uses a static permittivity of 4.1 to 6.7 by axis.", "Only the nearest neighbours are listed, so longer bonds may be left out.", "The remaining notes are on the crystal's structure and ground state.", "The gap in r²SCAN+rVV10 is typically 20 to 30% too narrow, by our tests."], "caution": "Some of these results are doubtful; see the notes after them.", "values": {"host_band_gap_eV": 4.08, "stable_charges": [1, 0, -1], "transition_levels": [{"charges": "+1/0", "above_valence_band_eV": 1.82, "below_conduction_band_eV": 2.26}, {"charges": "0/-1", "above_valence_band_eV": 2.17, "below_conduction_band_eV": 1.91}]}, "structure": {"cell": {"a": 6.192, "b": 7.814, "c": 5.843, "beta": 103.78}, "sites": [["Si", "4e", 0.1223, 0.1352, 0.1171], ["S", "4e", 0.2286, 0.6065, 0.5115], ["S", "4e", 0.2521, 0.1412, 0.4903]], "relaxed_in": "r²SCAN+rVV10", "starting_structure": "a calculated one from the Materials Project"}, "ground_state": {"method": "r²SCAN+rVV10", "program": "our DFT code", "energy_above_hull_meV_per_atom": 0, "magnetic_order": "none"}, "notes_on_the_results": {"notes": ["VASP then ran HSE06 on three of the defect's structures and on the perfect cell, with the atoms held. Those are the states that were stable in r²SCAN or might become so, and the hybrid hasn't tested any other charge. The valence-band top is the perfect cell's highest level, moved by r²SCAN's step from its k-point to the true top, and the gap of 4.1 eV is HSE06's by our DFT code.", "As the Fermi level rises through the gap, the defect's charge goes from +1 to 0, then −1. (+1/0) lies 1.82 eV above the valence-band top and 2.26 eV below the conduction-band bottom. (0/−1) lies 2.17 eV above the valence-band top and 1.91 eV below the conduction-band bottom.", "Counting from the valence-band top, the study from r²SCAN+rVV10's energies, in the same gap, has (+1/0) at 1.68 eV; (0/−1) at 2.13 eV.", "At a charge of +1, it has 4 S at 2.20 Å, where Si had 4 S at 2.14 Å. At a charge of 0, with one unpaired electron and 92% of the atoms' spin on three S and one As, it has 4 S at 2.25 to 2.41 Å, where Si had 4 S at 2.14 Å, and lies 0.4 Å off the site. At a charge of −1, it has 4 S at 2.28 to 2.59 Å, where Si had 4 S at 2.14 Å, and lies 0.6 Å off the site, and one S atom has moved 0.7 Å away from the defect's site.", "HSE06 often makes so wide a gap too narrow, by a few tenths of an eV or, in the widest, by over 2 eV, so levels may lie further from one edge or both than is given, and one just inside the true gap may be missed."]}, "run_times": {"this_property": ["Our DFT code, r²SCAN single point, 2 runs (12 atoms): 7 s (36 k-points) and 8 s (150 k-points) on 4 vCPUs.", "Our DFT code, r²SCAN single point with band energies, 3 runs (12 atoms): from 8 s (36 k-points, bands at 20 k-points) to 20 s (36 k-points, bands at 109 k-points) on 4 vCPUs (Intel Xeon), summing to 38 s.", "Our DFT code, HSE06 single point with band energies (12 atoms, 20 k-points, bands at 5 k-points): 48 s on 16 vCPUs (AMD EPYC).", "Our DFT code, r²SCAN DFPT Γ-point phonons, permittivity and Born charges with their ground state (12 atoms, 36 k-points, further k-points of its own for the field's response): 50 s on 4 vCPUs (Intel Xeon 6975P-C).", "pydefect, finite-size charge corrections, 10 runs: 2 to 3 s each on 4 vCPUs, summing to 22 s.", "Its runs, timed or not, include those on the perfect crystal, and the semilocal search for the defect's structures."]}}